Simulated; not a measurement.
{"material": "amorphous SiO₂/largely crystalline HfO₂ with an oxide layer of Ba, at 3.6×10¹⁴ cations/cm²", "family": "thinner and thicker dipole layers between amorphous silica and largely crystalline hafnia", "design": {"dopant": "Ba", "codopant": null, "share": 50, "cations": 4}, "added_cations_1e14_per_cm2": {"Ba": 3.63}, "method": "Learned potentials made this structure. NEP89 quenched the two films, and PET-MAD relaxed them, and then, with every mass set to 25 u, melted the middle of the stack at 5000 K, held it at 3200 K for 4.5 ps, cooled it to 1400 K in 9 ps and then to 100 K, and relaxed it. r²SCAN at 500 eV (PAW, Γ point, dipole correction) then relaxed it for up to 12 steps, towards 0.12 eV/Å. Atoms tagged 0 stayed where the potentials put them, and those tagged 2 moved as one body. The undoped stacks' and crystalline oxides' values were calculated beforehand in the DFT code, with the same PAW files. A threshold shift is the vacuum step of a blank, which is the same stack with a layer of HfO₂, less this stack's. The blank's layer has as many cations as this one. What HSE06 adds to the blank is taken from a blank with eight. No cell was tested for whether bonds still join the silica to the hafnia.", "check_against_measurements": "At this dose the method failed its check. With La, Al and Y, mean shifts from the blank were 0.165 V off, where predicting no shift gives 0.166, though the three came out in the measured order. From the stack with no layer, which wasn't the check's zero, they were 0.05 V off. The measured values were interpolated or scaled from other doses, and the other elements and quantities are unchecked at this one. No measured shift was compared for Ba.", "limits": "There is no silicon channel, gate metal or fixed charge, and the layer was put at the interface by hand. The potentials have no explicit long-range electrostatics. PET-MAD's energies favour large dipoles more than r²SCAN's do, so it probably exaggerates differences between layers. The slab's free faces can set its gap. The melt's height is fixed by an assumed volume for each oxide, which the added thickness mostly repeats.", "note": "This is one small glass. Its step scatters from glass to glass by 0.6 to 1.2 V, depending on the layer, so only the mean of many is a prediction. A state's shares are as the DFT code divides it among the atoms, and another division would give other shares.", "zero_of_the_shifts": "The blank only adds HfO₂ to HfO₂, which should shift nothing, yet its vacuum step lies 0.21 ± 0.05 V from that of the stack with no layer, for an unknown cause. So the zero of these shifts is unsure by about that much, and those from the blank were mostly more negative than the measured ones.", "threshold_shift_of_all_cells_V": {"mean": -0.871, "standard_error": 0.087, "cells": 127, "mean_from_the_stack_with_no_layer": -0.658}, "r2SCAN": {"vacuum_step_hafnia_less_silica_eV": -1.303, "slab_gap_eV": 4.204, "highest_filled_state_shares": {"O": 0.91, "Si": 0.03, "Hf": 0.02, "Ba": 0.04}, "lowest_empty_state_shares": {"O": 0.4, "Si": 0.0, "Hf": 0.6, "Ba": 0.0}, "threshold_shift_V": -0.652, "largest_force_left_eV_per_angstrom": 0.09, "dopants": {"Ba": {"effective_coordination_number": 5.42, "oxygen_bond_angstrom": 2.682, "share_of_its_oxygens_on_Si": 0.71, "share_of_its_oxygens_on_Hf": 0.41}}, "Si_O_Si_bridges": 44, "oxygens_on_one_Si": 8, "O_O_bonds": 0}, "structure_from_the_learned_potentials": {"cell_angstrom": [10.5, 10.5, 28.0], "elements": "O O O O O Si O Si O O O O Si O Si O Si O Si O O O O Si O Si Si Si O Si O O O Si O Si Si O Si Si O O Si O O Si O Si O O O O O O O Si Si O O O O Si O O O O O O Si O O Si O O O O Hf O Hf Hf Hf Hf O O O O O O O Hf O O O O O O Hf O Hf Hf O O O O O O Hf O O O O Hf O Hf O O O Hf O Hf O O O O Hf O O O O O Hf Hf Hf O O Hf Hf O O Hf O Hf Hf Hf Ba O O Ba O Ba Ba O", "tags": "11101000101010011001111111101001000111111101001000110011101000000100001011211122222121222121112122121111212211212121222222112212221211111211211211111111", "positions_angstrom": [[4.168, 2.18, 10.052], [2.564, 7.911, 10.107], [4.929, 7.048, 10.908], [7.817, 4.798, 8.02], [3.158, 5.837, 11.902], [1.522, 1.25, 6.269], [5.402, 3.393, 7.763], [4.64, 0.647, 6.4], [7.581, 10.228, 10.578], [2.52, 8.545, 5.449], [3.838, 4.83, 9.703], [1.077, 5.396, 6.75], [4.293, 0.648, 9.452], [9.558, 6.74, 7.981], [8.636, 4.002, 6.864], [9.458, 0.835, 9.072], [3.391, 7.45, 11.436], [3.071, 0.876, 6.155], [10.462, 2.067, 8.622], [6.423, 0.112, 13.044], [3.226, 8.296, 12.782], [8.142, 7.056, 9.991], [6.444, 1.975, 11.28], [9.528, 5.089, 11.648], [10.366, 3.806, 12.198], [3.093, 8.101, 14.449], [6.382, 0.317, 11.493], [1.106, 8.886, 6.166], [8.357, 5.277, 12.796], [4.436, 5.568, 5.768], [0.708, 10.421, 5.706], [0.578, 2.637, 10.004], [4.964, 9.688, 5.766], [10.241, 6.297, 6.562], [1.336, 2.779, 5.663], [9.066, 7.723, 11.197], [4.516, 5.469, 11.003], [9.81, 9.136, 10.8], [5.013, 2.763, 11.369], [9.125, 0.108, 10.475], [5.587, 4.342, 11.375], [9.149, 4.756, 10.097], [2.011, 4.146, 6.296], [9.554, 1.204, 11.637], [1.316, 8.785, 7.793], [4.153, 4.334, 8.248], [4.237, 2.668, 12.738], [5.995, 3.208, 6.239], [0.04, 7.7, 5.784], [4.352, 5.691, 7.389], [10.227, 6.573, 11.532], [2.254, 9.371, 14.897], [7.597, 3.036, 6.133], [9.241, 5.176, 5.894], [2.929, 10.301, 9.23], [0.32, 2.306, 11.585], [8.096, 6.648, 13.778], [9.753, 3.099, 7.605], [8.295, 7.863, 12.636], [5.626, 4.54, 5.374], [3.855, 8.33, 7.688], [4.02, 8.399, 6.058], [4.667, 7.1, 5.322], [5.421, 1.825, 5.634], [1.115, 1.322, 7.814], [5.057, 10.336, 10.645], [2.792, 3.655, 7.649], [5.012, 0.698, 7.984], [2.661, 8.774, 8.71], [3.067, 4.83, 5.254], [1.408, 1.762, 12.569], [8.626, 5.834, 8.95], [3.979, 0.671, 17.257], [7.414, 0.24, 17.095], [2.212, 2.01, 22.745], [5.737, 5.714, 19.191], [3.981, 9.672, 18.628], [9.144, 8.156, 18.715], [7.462, 8.407, 22.318], [2.21, 5.821, 21.222], [0.462, 8.408, 22.32], [0.462, 3.157, 22.32], [7.462, 6.934, 20.93], [5.736, 2.171, 15.583], [0.461, 9.659, 20.736], [2.131, 0.295, 19.112], [0.462, 1.686, 20.93], [5.713, 7.262, 22.744], [0.462, 4.409, 20.737], [5.873, 7.127, 16.294], [9.21, 9.701, 22.691], [4.554, 8.175, 15.175], [2.173, 5.756, 19.035], [0.535, 5.458, 16.938], [9.211, 2.01, 22.744], [7.329, 5.62, 16.981], [3.962, 8.407, 22.321], [7.461, 1.685, 20.93], [5.913, 1.644, 17.386], [5.711, 5.821, 21.222], [7.608, 8.143, 16.716], [2.205, 2.07, 15.498], [7.805, 2.73, 17.792], [5.429, 3.341, 18.367], [2.211, 7.261, 22.746], [0.355, 8.007, 16.924], [5.711, 0.572, 21.219], [9.212, 7.26, 22.745], [5.771, 0.279, 19.142], [5.492, 8.432, 18.03], [3.96, 4.407, 20.739], [0.412, 9.361, 18.54], [7.461, 9.658, 20.734], [2.039, 6.842, 16.968], [3.96, 9.657, 20.737], [6.64, 6.571, 14.454], [2.209, 9.702, 22.694], [2.211, 0.572, 21.221], [0.462, 6.935, 20.931], [9.212, 0.572, 21.219], [5.711, 2.011, 22.745], [5.711, 4.453, 22.696], [2.445, 8.394, 18.242], [9.224, 5.321, 18.919], [7.461, 3.157, 22.32], [3.962, 1.685, 20.931], [2.533, 3.351, 18.251], [3.961, 6.934, 20.934], [7.459, 4.408, 20.737], [2.208, 4.452, 22.697], [7.282, 4.474, 18.587], [9.212, 5.821, 21.221], [7.419, 9.321, 18.497], [0.452, 0.183, 17.018], [9.232, 0.202, 19.03], [2.019, 1.598, 17.318], [4.015, 4.741, 18.601], [9.211, 4.45, 22.693], [0.15, 2.628, 17.837], [9.182, 1.369, 17.149], [5.712, 9.703, 22.693], [0.622, 4.36, 18.603], [9.157, 6.824, 17.011], [3.962, 3.156, 22.321], [7.409, 2.7, 13.845], [4.074, 6.002, 17.018], [9.199, 1.593, 15.24], [4.152, 0.591, 14.297], [2.365, 6.728, 14.953], [2.222, 3.972, 13.901], [0.1, 10.31, 14.132], [9.214, 6.73, 14.944]]}, "structure_after_r2SCAN": {"cell_angstrom": [10.5, 10.5, 28.0], "elements": "O O O O O Si O Si O O O O Si O Si O Si O Si O O O O Si O Si Si Si O Si O O O Si O Si Si O Si Si O O Si O O Si O Si O O O O O O O Si Si O O O O Si O O O O O O Si O O Si O O O O Hf O Hf Hf Hf Hf O O O O O O O Hf O O O O O O Hf O Hf Hf O O O O O O Hf O O O O Hf O Hf O O O Hf O Hf O O O O Hf O O O O O Hf Hf Hf O O Hf Hf O O Hf O Hf Hf Hf Ba O O Ba O Ba Ba O", "tags": "11101000101010011001111111101001000111111101001000110011101000000100001011211122222121222121112122121111212211212121222222112212221211111211211211111111", "positions_angstrom": [[4.171, 2.2, 10.0], [2.55, 7.887, 10.077], [4.942, 7.076, 10.842], [7.817, 4.798, 8.02], [3.217, 5.856, 11.89], [1.522, 1.25, 6.269], [5.402, 3.393, 7.763], [4.64, 0.647, 6.4], [7.594, 10.235, 10.534], [2.52, 8.545, 5.449], [3.82, 4.84, 9.697], [1.077, 5.396, 6.75], [4.282, 0.657, 9.44], [9.558, 6.74, 7.981], [8.636, 4.002, 6.864], [9.461, 0.834, 9.049], [3.408, 7.456, 11.388], [3.071, 0.876, 6.155], [10.462, 2.067, 8.622], [6.46, 0.151, 12.987], [3.205, 8.349, 12.694], [8.126, 7.04, 9.98], [6.471, 1.99, 11.179], [9.571, 5.084, 11.593], [10.419, 3.814, 12.164], [3.066, 8.052, 14.348], [6.403, 0.341, 11.438], [1.106, 8.886, 6.166], [8.326, 5.239, 12.645], [4.436, 5.568, 5.768], [0.708, 10.421, 5.706], [0.597, 2.665, 9.97], [4.964, 9.688, 5.766], [10.241, 6.297, 6.562], [1.336, 2.779, 5.663], [9.062, 7.716, 11.167], [4.556, 5.491, 10.96], [9.809, 9.131, 10.782], [5.058, 2.804, 11.276], [9.14, 0.107, 10.449], [5.655, 4.374, 11.261], [9.218, 4.753, 10.044], [2.011, 4.146, 6.296], [9.583, 1.216, 11.591], [1.316, 8.785, 7.793], [4.153, 4.334, 8.248], [4.297, 2.734, 12.652], [5.995, 3.208, 6.239], [0.04, 7.7, 5.784], [4.352, 5.691, 7.389], [10.24, 6.583, 11.502], [2.241, 9.289, 14.888], [7.597, 3.036, 6.133], [9.241, 5.176, 5.894], [2.922, 10.299, 9.236], [0.352, 2.316, 11.539], [8.031, 6.576, 13.646], [9.753, 3.099, 7.605], [8.258, 7.845, 12.579], [5.626, 4.54, 5.374], [3.855, 8.33, 7.688], [4.02, 8.399, 6.058], [4.667, 7.1, 5.322], [5.421, 1.825, 5.634], [1.115, 1.322, 7.814], [5.056, 10.356, 10.63], [2.792, 3.655, 7.649], [5.012, 0.698, 7.984], [2.661, 8.774, 8.71], [3.067, 4.83, 5.254], [1.485, 1.74, 12.445], [8.626, 5.834, 8.95], [3.911, 0.544, 17.006], [7.346, 0.106, 16.824], [2.144, 1.87, 22.48], [5.668, 5.583, 18.917], [3.914, 9.542, 18.37], [9.076, 8.035, 18.516], [7.394, 8.267, 22.054], [2.142, 5.681, 20.958], [0.393, 8.268, 22.056], [0.394, 3.017, 22.056], [7.394, 6.794, 20.666], [5.603, 2.133, 15.38], [0.393, 9.519, 20.471], [2.06, 0.164, 18.852], [0.394, 1.546, 20.666], [5.644, 7.122, 22.48], [0.394, 4.269, 20.473], [5.803, 6.969, 16.128], [9.141, 9.561, 22.427], [4.536, 8.082, 15.032], [2.118, 5.613, 18.78], [0.503, 5.299, 16.681], [9.142, 1.87, 22.479], [7.264, 5.451, 16.733], [3.894, 8.267, 22.057], [7.392, 1.545, 20.665], [5.84, 1.514, 17.14], [5.643, 5.681, 20.958], [7.537, 7.98, 16.543], [2.085, 1.908, 15.252], [7.721, 2.602, 17.507], [5.371, 3.181, 18.175], [2.143, 7.121, 22.482], [0.283, 7.848, 16.737], [5.642, 0.432, 20.955], [9.143, 7.12, 22.481], [5.703, 0.147, 18.882], [5.416, 8.294, 17.822], [3.891, 4.267, 20.474], [0.34, 9.23, 18.3], [7.393, 9.518, 20.47], [1.973, 6.718, 16.763], [3.891, 9.517, 20.472], [6.559, 6.452, 14.264], [2.141, 9.562, 22.43], [2.142, 0.432, 20.956], [0.394, 6.795, 20.667], [9.143, 0.432, 20.954], [5.643, 1.871, 22.48], [5.642, 4.313, 22.432], [2.375, 8.257, 18.037], [9.162, 5.192, 18.649], [7.393, 3.017, 22.056], [3.893, 1.545, 20.667], [2.465, 3.221, 17.952], [3.893, 6.794, 20.67], [7.391, 4.268, 20.473], [2.14, 4.312, 22.433], [7.208, 4.322, 18.341], [9.143, 5.681, 20.957], [7.352, 9.203, 18.255], [0.36, 0.038, 16.767], [9.147, 0.075, 18.781], [1.943, 1.448, 17.073], [3.954, 4.581, 18.347], [9.143, 4.31, 22.429], [0.081, 2.466, 17.646], [9.11, 1.248, 16.912], [5.644, 9.563, 22.429], [0.569, 4.212, 18.343], [9.09, 6.67, 16.848], [3.893, 3.016, 22.057], [7.357, 2.753, 13.764], [4.006, 5.833, 16.758], [9.176, 1.569, 15.024], [4.079, 0.531, 14.044], [2.323, 6.658, 14.744], [2.28, 3.972, 13.837], [0.17, 10.337, 13.968], [9.149, 6.578, 14.802]]}, "run_times": ["melt and quench of 2 cells with the learned potential PET-MAD, 64 runs (152 atoms): 2,449 to 5,325 s each on 4 vCPUs (AMD EPYC, Intel Xeon).", "r²SCAN relaxation, 127 runs (152 atoms): 85 to 1,193 s each on 16 vCPUs (AMD EPYC, Intel Xeon).", "HSE06 single point, 4 runs (152 atoms): 328 to 542 s each on 16 vCPUs (AMD EPYC)."]}